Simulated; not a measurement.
{"formula": "ScMn2Al4", "space_group": "I4/mmm", "property": "electric field gradients and quadrupole couplings", "method": {"name": "r²SCAN", "program": "dft", "known_error": "In our tests on 74 crystals, none a known magnet or with a U, 83 quadrupole couplings lay typically 10% from the measured ones, but small ones can be far off, and in four salts with nearly degenerate d orbitals Fe's Mössbauer splittings were mostly 1.6 to 3 times too large."}, "notes": ["The gradients are for atoms at rest. Vzz is the tensor's principal value of largest size. A coupling is the size of eQVzz/h, for the isotope's tabulated quadrupole moment Q (Stone, IAEA, INDC(NDS)-0833, 2021).", "The remaining notes are on the crystal's structure and ground state.", "r²SCAN can give a metal moments that are too large, or that the real one lacks, and can choose the wrong order."], "caution": "Some of these results are doubtful; see the notes after them.", "structure": {"cell": {"a": 6.534, "c": 5.134}, "sites": [["Sc", "2a", 0, 0, 0], ["Mn", "4d", 0, 0.5, 0.25], ["Al", "8h", 0.3022, 0.3022, 0]], "relaxed_in": "r²SCAN", "starting_structure": "a calculated one from the Alexandria database"}, "values": {"sites": {"Sc": {"Vzz_1e21_V_per_m2": 1.05, "asymmetry": 0.07, "isotope": "45Sc", "quadrupole_coupling_size_MHz": 5.61, "highest_NQR_line_MHz": 1.2}, "Mn": {"Vzz_1e21_V_per_m2": -7.02, "asymmetry": 0.04, "isotope": "55Mn", "quadrupole_coupling_size_MHz": 56.0, "highest_NQR_line_MHz": 16.8}, "Al": {"Vzz_1e21_V_per_m2": -1.72, "asymmetry": 0.16, "Vzz_axis": "at right angles to c", "isotope": "27Al", "quadrupole_coupling_size_MHz": 6.11, "highest_NQR_line_MHz": 1.82}}}, "ground_state": {"method": "r²SCAN", "program": "dft", "energy_above_hull_meV_per_atom": 57, "magnetic_order": "antiferromagnetic"}, "notes_on_the_results": {"notes": ["By Löwdin's projections, Al's p orbital along the axis of Vzz holds 0.91 electrons, and the two across it 0.81 each on average. These counts move charge from anions to cations, so they compare only between sites with like neighbours, and to about 0.03 electron. In our tests an imbalance of under 0.2 electron followed the gradient poorly.", "At Sc and Mn, a coarser mesh of k-points may change the gradient by up to a quarter, or by 0.04 × 10²¹ V/m² where it is small.", "The gradients are those of the magnetic state, whose order, uneven filling of the orbitals or slight distortion can give a site a gradient or an asymmetry that the structure's symmetry forbids. Where it makes a site's atoms differ, the largest is given. Vzz runs from −1.72 to −1.44 at Al. An NQR line leaves out the hyperfine field of that order, which would split it.", "The remaining notes are on the crystal's structure and ground state.", "The crystal's relaxation began in space group Immm with 7 atoms in the primitive cell, and ended within 0.03 Å of the higher symmetry of space group I4/mmm.", "In its magnetic order, a distortion strains the crystal by up to 0.4% and shifts atoms by up to 0.01 Å, which is averaged out in the structure that is given."]}, "run_times": {"this_property": ["r²SCAN single point with electric field gradients, 2 runs (14 atoms, spin-polarised): 19 s (500 k-points) and 27 s (1,029 k-points) on 16 vCPUs (AMD EPYC).", "r²SCAN single point (14 atoms, 384 k-points, spin-polarised): 19 s on 16 vCPUs (AMD EPYC).", "Together these used 17 vCPU-minutes."]}}